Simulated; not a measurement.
{"molecule": "Mo(C6H6)", "what": "The cross section and rate for the ionisation of (benzene)molybdenum by electrons, with its polarisability, in the gas", "formula": "C6H6Mo", "ligands": {"C6H6": "benzene"}, "about": "Each species is calculated as one molecule in vacuum, in its lowest form found. Molecules are chosen to fill series, and some have never been made.", "series": ["The ions of M(C6H6), in the gas", "The ions of MoL (L neutral), in the gas", "The ions of Mo(C6H6)(CO)ₙ, in the gas"], "method": {"structure": "The lowest form found of the neutral, a singlet, from starts that the learned potential OrbMol-v2 proposed. It was relaxed in ωB97X-D3(BJ), in PySCF.", "cross_section": "The binary-encounter-Bethe (BEB) model of Kim and Rudd (Phys. Rev. A 50, 3954), a formula with no fitted constant, on the binding and kinetic energies of Hartree–Fock orbitals from PySCF 2.15.1. Those are in def2-TZVP. The level with the largest share (100%) of the orbital that ωB97X-D3(BJ)'s ion lacks is moved to ωB97M-V's vertical ionisation energy, as is any that lies above that, and the others keep Hartree–Fock's energies, which are often too deep. The rates depend strongly on those levels, so they're rougher than the peak. It's the total over all the ions that a collision gives, but leaves out excitation followed by autoionisation. Orbitals of like energies are listed together. Atoms beyond Ne have that basis uncontracted, and SBKJC core potentials, after Huo and Kim (Chem. Phys. Lett. 319, 576). Ionisation from those cores is left out.", "on_G₀W₀'s_levels": "The same sum, on ωB97X-D3(BJ)'s orbitals in that basis, with their binding energies from PySCF's G₀W₀ (density-fitted, by analytic continuation), and with no level moved. Each estimates a band of the photoelectron spectrum, without spin–orbit coupling, though beyond about 20 eV a real band often breaks up into satellites. Levels that DFT puts deeper than 40 eV only keep DFT's energies, and are marked so. A level's make-up is Löwdin's, in the free atoms' orbitals.", "dipole_and_polarisability": "ωB97M-V without its VV10 term, in PySCF, with all electrons in x2c-TZVPPall and diffuse functions. The polarisability is the electronic part alone, from the dipole in small static fields."}, "checks_against_measurements": ["On 1 measured peak cross section of a transition metal's compound, BEB on Hartree–Fock's levels is off by 0.30 Å² (2.0%), but that is too few to judge. BEB on G₀W₀'s levels is off by 9.7%.", "The rates, and the cross sections away from the peak, aren't checked.", "On 23 measured first photoelectron bands of transition metals' compounds (mostly closed shells), G₀W₀ is off by a mean of 0.25 eV (2.6%) and at most 0.7 eV, which passes the limit of 5% that was set beforehand. Their deeper levels aren't checked.", "On 16 measured polarisabilities (of hydrides, halides, three metallocenes and OsO4), ωB97M-V is off by a mean of 0.31 Å³ (3.6%), which passes the limit of 6% that was set beforehand, as do its trends. It had no case like this one, so this counts as unchecked."], "vertical_ionisation_energy_eV": {"ωB97M-V": 5.89, "PBE0-D3(BJ)": 5.81, "r²SCAN-D4": 5.81, "B2GP-PLYP-D3(BJ)": 5.95, "CCSD(T)": 5.93}, "Hartree–Fock_orbitals_[binding_eV,kinetic_eV,electrons]": [[6.6, 40.4, 4], [7.4, 49.8, 2, "moved to the ionisation energy"], [10.3, 31.0, 4], [13.0, 36.2, 4], [13.3, 26.4, 2], [15.8, 30.7, 4], [15.8, 38.3, 2], [17.1, 33.9, 2], [18.8, 25.6, 2], [21.9, 37.8, 4], [27.1, 41.5, 4], [30.3, 40.2, 2], [48.4, 48.9, 6], [79.4, 32.4, 2], [305.3, 435.9, 12]], "BEB_cross_section_Å²": {"8 eV": 1.53, "10 eV": 3.28, "12 eV": 5.16, "15 eV": 7.91, "20 eV": 12.2, "30 eV": 17.8, "50 eV": 21.8, "70 eV": 22.3, "100 eV": 21.2, "200 eV": 16.4, "500 eV": 9.47, "1000 eV": 5.7}, "its_peak": {"eV": 65, "Å²": 22.3}, "BEB_rate_coefficient_for_Maxwellian_electrons_m³_per_s": {"kT = 2 eV": {"value": 3.8e-15, "with_the_methods'_highest_and_lowest_ionisation_energies": [3.7e-15, 3.9e-15]}, "kT = 3 eV": {"value": 1.6e-14, "with_the_methods'_highest_and_lowest_ionisation_energies": [1.5e-14, 1.6e-14]}, "kT = 5 eV": {"value": 5.9e-14, "with_the_methods'_highest_and_lowest_ionisation_energies": [5.9e-14, 6e-14]}, "kT = 10 eV": {"value": 2.1e-13, "with_the_methods'_highest_and_lowest_ionisation_energies": [2.1e-13, 2.1e-13]}}, "on_G₀W₀'s_levels": {"G₀W₀_levels_[binding_eV,kinetic_eV,electrons,make-up]": [[5.8, 48.2, 2, "91% Mo 4d"], [6.4, 41.6, 4, "64% Mo 4d, 35% C 2p"], [9.9, 33.0, 4, "85% C 2p"], [11.9, 36.8, 4, "68% C 2p, 29% H 1s"], [12.2, 27.3, 2, "91% C 2p"], [14.2, 38.7, 2, "95% C 2p"], [14.4, 31.4, 4, "68% C 2p, 26% H 1s"], [15.5, 34.9, 2, "42% H 1s, 35% C 2p"], [16.9, 25.8, 2, "58% C 2p, 26% H 1s"], [19.2, 38.6, 4, "47% C 2p, 32% C 2s"], [23.1, 42.4, 4, "57% C 2s, 25% C 2p"], [25.6, 40.8, 2, "66% C 2s"], [43.2, 49.1, 6, "96% Mo 4p", "DFT's"], [70.1, 32.8, 2, "96% Mo 4s", "DFT's"], [279.3, 435.5, 12, "99% C 1s", "DFT's"]], "BEB_cross_section_Å²": {"8 eV": 1.78, "10 eV": 3.63, "12 eV": 5.66, "15 eV": 8.92, "20 eV": 13.8, "30 eV": 20.1, "50 eV": 24.3, "70 eV": 24.7, "100 eV": 23.4, "200 eV": 18.0, "500 eV": 10.3, "1000 eV": 6.2}, "its_peak": {"eV": 64, "Å²": 24.8}, "BEB_rate_coefficient_for_Maxwellian_electrons_m³_per_s": {"kT = 2 eV": 4.3e-15, "kT = 3 eV": 1.8e-14, "kT = 5 eV": 6.7e-14, "kT = 10 eV": 2.4e-13}, "agreement": "Its first level, at 5.81 eV, is 1% below ωB97M-V's vertical ionisation energy without its spin–orbit shift. Its peak is 11% above that on Hartree–Fock's levels, and its rate at kT = 3 eV is 13% above theirs."}, "in_ωB97M-V": {"dipole_moment_D": 3.05, "mean_polarisability_Å³": 15.7}, "atoms_in_ωB97X-D3(BJ)_Å": "Mo 0.000 0.000 0.000; C 1.689 -1.156 -0.676; C 2.046 0.232 -0.638; C 1.226 1.202 -1.304; C 0.048 0.783 -2.008; C -0.309 -0.605 -2.046; C 0.512 -1.575 -1.380; H 2.286 -1.889 -0.126; H 2.915 0.557 -0.059; H 1.470 2.265 -1.232; H -0.604 1.528 -2.472; H -1.233 -0.918 -2.539; H 0.211 -2.627 -1.365", "run_times": ["ωB97X-D3(BJ) relaxations of a neutral species, with its vibrations, and its single points in four functionals and with spin–orbit coupling, and its ions at that structure, its Hartree–Fock orbitals and its dipole in small fields, in PySCF (13 atoms): 610 s on 8 vCPUs (AMD EPYC).", "ωB97X-D3(BJ) single points of a neutral and its cation, with the neutral's Hartree–Fock orbitals and G0W0 levels, in PySCF (13 atoms): 62 s on 8 vCPUs (AMD EPYC)."]}